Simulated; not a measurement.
{"formula": "Ca3Pt2Sn4", "space_group": "C2/m", "property": "Bader charges", "method": {"name": "r²SCAN, with Bader's analysis of the density", "program": "our DFT code", "known_error": "In our tests on over 100 crystals, our DFT code's and VASP's mean charges of an element differed by 0.01 e in the median, and by about 0.3 e at most, in perchlorates, where our DFT code's match a calculation with all the electrons."}, "notes": ["Sites are numbered by element in the order of the structure's list, and are given only where an element's atoms differ by 0.05 e or more.", "A Bader charge is not an oxidation state: in a salt it's usually smaller, and in an alloy it also counts how the atoms share the space.", "Our own script averages the atoms' charges, and gives any maximum of the density on a bond between two like atoms of a non-metal or metalloid to those atoms.", "Electrons between the atoms, as in an electride, count as an atom's unless the density has a maximum there.", "The values leave out spin–orbit coupling."], "structure": {"cell": {"a": 11.034, "b": 4.752, "c": 9.063, "beta": 107.72}, "sites": [["Ca", "2a", 0, 0, 0], ["Ca", "4i", 0.3745, 0, 0.3133], ["Pt", "4i", 0.3389, 0, 0.669], ["Sn", "4i", 0.1105, 0, 0.4238], ["Sn", "4i", 0.2873, 0, 0.9305]], "relaxed_in": "r²SCAN", "starting_structure": "a calculated one from the Alexandria database"}, "values": {"mean_charges_e": {"Ca": 1.41, "Pt": -1.48, "Sn": -0.31}, "charges_of_unlike_sites_e": {"Sn1": 0.02, "Sn2": -0.65}, "mean_basin_volumes_Å3": {"Ca": 14.8, "Pt": 30.3, "Sn": 30.3}}, "ground_state": {"method": "r²SCAN", "program": "our DFT code", "energy_above_hull_meV_per_atom": 46, "magnetic_order": "none"}, "run_times": {"this_property": ["Our DFT code, r²SCAN single point with Bader charges (9 atoms, 450 k-points): 15 s on 16 vCPUs (AMD EPYC)."]}}